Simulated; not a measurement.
{"formula": "Rb3Tm2BiS6", "space_group": "C2/m", "property": "band gap", "method": {"name": "HSE06, without phonons or spin–orbit coupling", "program": "our DFT code", "known_error": "In our tests on 56 compounds of Tl, Pb or Bi, HSE06 without spin–orbit coupling missed the measured gap by 0.5 eV on average, and was usually too wide."}, "notes": ["Spin–orbit coupling, which is left out, may narrow this gap.", "In our tests on 266 insulators with bismuth, it took 0.45 eV off the gap in the median, and up to 1.7.", "HSE06's band edges were sought on its k-mesh, at points where the ground state's bands lie at or near their edges, and where its own levels pointed to a narrower gap. So a place that symmetry doesn't fix is usually taken from those bands, and is only rough.", "Real 4f levels can lie within the gap, and absorb light below it.", "The gap with spin–orbit coupling isn't calculated, since our PAW files with 4f electrons in the core are only scalar-relativistic.", "Coordinates of k are in the reciprocal axes of the conventional cell.", "The remaining notes are on the crystal's structure and ground state.", "Tm is calculated as trivalent, with its 4f electrons held in the core, so their moment and levels are left out. Its PAW file is pslibrary's, regenerated with an added f projector that was set by agreement with VASP.", "Tm's empty 4f level may really lie below the conduction band, and narrow the gap."], "structure": {"cell": {"a": 6.995, "b": 12.112, "c": 7.943, "beta": 107.07}, "sites": [["Rb", "2a", 0, 0, 0], ["Rb", "4g", 0, 0.337, 0], ["Tm", "4h", 0, 0.167, 0.5], ["Bi", "2d", 0, 0.5, 0.5], ["S", "4i", 0.2192, 0, 0.6934], ["S", "8j", 0.2376, 0.3274, 0.6948]], "relaxed_in": "r²SCAN+rVV10", "starting_structure": "a calculated one from the Alexandria database"}, "values": {"band_gap_eV": 3.55, "gap_type": "indirect", "valence_top_at": "near k = (0.22, 0, −0.11)", "conduction_bottom_at": "zone-boundary point k = (0, 1, 0)", "least_direct_gap_eV": 3.9, "least_direct_gap_at": "near k = (0.22, 0, −0.11)", "band_gap_with_spin_orbit_eV": null}, "ground_state": {"method": "r²SCAN+rVV10", "program": "our DFT code", "energy_above_hull_meV_per_atom": 0, "band_gap_eV": 3.03, "magnetic_order_without_4f_moments": "none"}, "run_times": {"this_property": ["Our DFT code, HSE06 single point with band energies (12 atoms, 3×3×3 k-mesh, bands at 8 k-points): 2.4 min on 16 vCPUs (Intel Xeon)."]}}